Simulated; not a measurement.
{"material": "amorphous Hf₈₂Al₁₈ oxide", "nominal_atomic_percent": {"Al": 6.19, "Hf": 28.18, "O": 65.64}, "how_its_cells_were_made": "The learned potential PET-MAD-S 1.6 cooled 6 melts of about 99 atoms (starting temperature 4100 to 4500 K) at 91 to 99 K/ps, with its pressure corrected to DFT's, to 45% of their starting temperature, and then to 300 K in a few ps. VASP, in r²SCAN+rVV10 without spin, then relaxed each glass's atoms and volume at 0 K. Springs kept the hot anions from pairing. So fast a quench leaves more disorder than a real glass has, and the composition may really crystallise or unmix.", "cell": "Number 3 of 6. One cell's values scatter about the glass's.", "atoms_in_the_cell": {"Al": 6, "Hf": 28, "O": 65}, "structure": {"method": "A learned potential's quench, last relaxed in r²SCAN+rVV10 by our DFT code.", "cubic_cell_side_angstrom": 10.556, "positions_angstrom": {"Al": [[7.82, 2.78, 1.58], [4.52, 8.96, 3.76], [9.05, 6.25, 6.22], [4.13, 6.12, 2.57], [3.14, 2.17, 1.23], [2.64, 0.47, 4.01]], "Hf": [[2.32, 10.3, 9.29], [6.54, 4.2, 3.94], [2.53, 4.92, 0.1], [2.51, 8.32, 6.57], [6.17, 0.8, 4.03], [8.0, 9.89, 6.25], [0.76, 5.8, 3.89], [0.54, 2.5, 10.08], [4.44, 1.1, 6.6], [8.04, 7.95, 3.44], [9.59, 9.52, 0.84], [5.68, 10.03, 0.5], [8.78, 2.82, 6.34], [4.46, 7.34, 9.51], [8.79, 5.65, 1.07], [7.72, 7.59, 8.68], [0.57, 7.65, 8.94], [0.52, 8.97, 4.08], [8.15, 4.17, 8.9], [8.06, 0.8, 9.14], [0.68, 0.62, 6.62], [2.24, 8.1, 1.33], [5.93, 7.06, 5.63], [3.33, 3.36, 4.47], [1.17, 4.64, 7.2], [5.4, 2.49, 9.8], [4.76, 4.67, 7.55], [9.7, 1.23, 3.67]], "O": [[1.88, 9.9, 5.41], [9.54, 4.05, 10.46], [5.59, 6.8, 7.74], [8.04, 0.98, 4.85], [7.45, 4.51, 1.98], [6.6, 2.25, 2.73], [0.41, 8.33, 2.14], [6.06, 4.3, 9.02], [7.5, 2.44, 7.93], [0.91, 9.36, 7.79], [2.86, 8.17, 8.66], [7.81, 5.95, 9.82], [4.33, 0.02, 4.61], [5.07, 7.3, 3.42], [8.23, 7.57, 1.57], [10.02, 3.47, 7.9], [9.09, 9.81, 2.94], [4.53, 4.53, 3.17], [4.26, 8.18, 5.61], [7.39, 2.53, 10.45], [4.02, 6.52, 0.8], [10.4, 5.16, 5.71], [4.04, 3.54, 0.37], [10.17, 5.53, 2.38], [1.37, 6.63, 10.53], [3.45, 10.28, 7.56], [7.28, 6.2, 4.24], [5.32, 2.52, 4.98], [9.37, 2.15, 2.02], [1.55, 4.06, 9.12], [8.23, 3.5, 4.57], [9.35, 8.18, 9.91], [7.77, 7.64, 6.52], [9.61, 6.77, 7.88], [3.76, 9.14, 0.17], [1.59, 7.44, 4.94], [7.73, 10.27, 0.46], [2.88, 9.22, 2.99], [1.06, 9.2, 10.46], [6.23, 0.33, 6.34], [5.44, 5.11, 5.65], [4.46, 2.61, 7.95], [2.1, 1.16, 0.17], [1.32, 1.37, 8.37], [9.85, 0.78, 10.18], [3.18, 1.89, 2.99], [4.65, 1.21, 0.73], [5.96, 0.58, 9.28], [9.91, 9.87, 5.47], [6.17, 8.27, 9.95], [3.65, 5.53, 8.96], [1.61, 3.39, 1.05], [8.04, 4.88, 6.94], [9.63, 7.36, 4.51], [1.63, 4.1, 4.02], [2.98, 4.27, 6.41], [6.79, 9.01, 4.66], [1.55, 6.56, 7.41], [2.66, 1.67, 5.55], [10.48, 2.09, 5.4], [2.37, 6.36, 2.57], [0.93, 0.39, 3.37], [9.24, 0.84, 7.31], [7.84, 9.55, 8.22], [5.68, 9.89, 2.55]]}}, "density": {"method": "The volume that VASP's r²SCAN+rVV10 gave after the learned potential's quench.", "known_error": "It was 4% from the measured density (root mean square) in 45 oxide glasses and dense films.", "g_per_cm3": 8.75}, "thermal_conductivity": {"method": "Calculated by the harmonic theory of Allen and Feldman, in r²SCAN+rVV10 without spin, by our plane-wave PAW DFT code. That relaxed the cell's atoms again at its volume, to 0.003 eV/Å, and found its force constants by perturbation theory, at 500 eV and Γ. They were interpolated to 4×4×4 wavevectors, with the long-ranged forces of the Born charges. A mode's diffusivity sums its couplings to the others by the heat flux, and we gave that sum's delta function a Gaussian's standard deviation of 1.2 meV, which is four spacings of the lower half of the modes. The modes have Bose–Einstein statistics, and the structure is frozen at every temperature. Anharmonicity, the long free paths of sound waves, any electrons' heat and a film's interfaces are left out.", "known_error": "It usually reads low, and it failed its check on films. For about 55 bulk oxide glasses at room temperature, it gave a median 0.8 of the measured value, and 0.65 to 1.1 for eight in ten. About a quarter of those were measured as diffusivities, which we multiplied by our own heat capacities. For 19 oxide and nitride films the median was 0.8 too, but that range was 0.5 to 1.6, and it predicted the changes between one laboratory's films no better than assuming none. In–Zn and In–Ga–Zn oxides read 0.45 to 0.75, and no oxide of Hf or Zr could be checked. Other temperatures are nearly unchecked, and the cold values can be much lower still, as Si₃N₄'s was at 100 K.", "at_300_k_w_per_m_k": 0.853, "along_x_y_and_z_at_300_k_w_per_m_k": [0.829, 0.845, 0.884], "by_temperature_w_per_m_k": {"100 K": 0.395, "150 K": 0.558, "200 K": 0.687, "250 K": 0.783, "300 K": 0.853, "400 K": 0.942, "500 K": 0.992, "600 K": 1.02}}, "dielectric_response": {"method": "Perturbation theory in r²SCAN+rVV10 by our DFT code, on a shifted 2×2×2 mesh, with the ions' part from the harmonic modes at Γ. One soft mode can dominate that part in a cell.", "known_error": "These weren't themselves checked against measurements. In 356 oxide cells both constants were a median 2% above those of a method in VASP, whose static constant erred by about 25% against measured oxides. That one was 1.6 to 1.8 times too high for five of nine films with much La or Zr, and only 0.4 to 0.6 of the four highest measured constants, those of Nb₂O₅, SrTa₂O₆, LaLuO₃ and a bismuth borate.", "electronic_dielectric_constant": 4.19, "static_dielectric_constant": 18.2, "mean_born_charges_e": {"Al": 3.09, "Hf": 4.9, "O": -2.39}}, "run_times": ["r²SCAN+rVV10 relaxation, perturbation theory with a field and Allen–Feldman sums in our DFT code (99 atoms): 769 s on 16 vCPUs (AMD EPYC)."]}